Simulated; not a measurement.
{"formula": "CsGeB3O7", "space_group": "Pna2_1", "property": "relaxed structure and ground state", "method": {"name": "LAK", "program": "VASP 6.6.1", "in_general": "The crystal is relaxed with density functional theory in VASP, a plane-wave PAW code, using LAK, a meta-GGA functional, with spin. DFT starts from a learned potential's guess (PET-MAD or PET-OMat) where that lies near the starting structure, and from the starting structure too where the guess goes far. A few collinear magnetic orders are tried wherever a moment survives, and the relaxation keeps the starting symmetry unless such an order lowers it. All this is at 0 K, for perfectly ordered crystals, without zero-point energy, spin–orbit coupling, a Hubbard U or long-range dispersion forces. VASP gives the energies, forces and stresses, and our own optimiser moves the atoms and the cell, with the stress corrected for the finite cutoff."}, "values": {"volume_Å3_per_atom": 13.84, "density_g_per_cm3": 3.5, "formation_energy_eV_per_atom": -2.388, "band_gap_eV": 5.34, "least_direct_gap_eV": 5.34, "magnetic_order": "none"}, "structure": {"cell": {"a": 9.624, "b": 9.798, "c": 7.044}, "sites": [["Cs", "4a", 0.0024, 0.171, 0], ["Ge", "4a", 0.2286, 0.3903, 0.4889], ["B", "4a", 0.0393, 0.7189, 0.9537], ["B", "4a", 0.1517, 0.566, 0.1926], ["B", "4a", 0.1739, 0.5098, 0.8626], ["O", "4a", 0.0723, 0.6747, 0.1482], ["O", "4a", 0.092, 0.6157, 0.8138], ["O", "4a", 0.1025, 0.8525, 0.9154], ["O", "4a", 0.1107, 0.2616, 0.4307], ["O", "4a", 0.1862, 0.5487, 0.3804], ["O", "4a", 0.2009, 0.4781, 0.0536], ["O", "4a", 0.2373, 0.4227, 0.7371]], "relaxed_in": "LAK", "starting_structure": "a measured one from the Crystallography Open Database", "before_relaxation": {"space_group": "Pna2_1", "cell": {"a": 9.542, "b": 9.823, "c": 7.009}, "sites": [["Cs", "4a", 0.0035, 0.173, 0], ["Ge", "4a", 0.2301, 0.3904, 0.4883], ["B", "4a", 0.0394, 0.7178, 0.9548], ["B", "4a", 0.1524, 0.5646, 0.1914], ["B", "4a", 0.1749, 0.5109, 0.8611], ["O", "4a", 0.0742, 0.6744, 0.1482], ["O", "4a", 0.0919, 0.6163, 0.8131], ["O", "4a", 0.1014, 0.8522, 0.9145], ["O", "4a", 0.1125, 0.2635, 0.432], ["O", "4a", 0.1875, 0.5469, 0.3796], ["O", "4a", 0.2008, 0.4781, 0.0514], ["O", "4a", 0.2386, 0.4247, 0.7342]]}}, "measured": ["Measured at an unlisted temperature: a = 9.542 Å, b = 9.823 Å and c = 7.009 Å (Kong et al., Inorganic Chemistry, 2008; COD 4306484). The relaxed volume is 1.1% larger. In the measured cell, the relaxed fractional coordinates put every atom within 0.03 Å of its measured place."], "notes_on_the_results": {"notes": ["Relaxed CsGeB₃O₇: space group Pna2_1, 48 atoms in the primitive cell, 13.84 Å³ per atom, 3.50 g/cm³", "Neighbours: Cs has 12 O at 2.99 to 3.87 Å and 1 Ge at 3.78 Å [2 more O at 4.24 to 4.25 Å]. Ge has 4 O (1 at 1.74, 1 at 1.75 and 2 at 1.78 Å) [GeO₄ tetrahedron, angles 106 to 113°]. B1 has 4 O (3 at 1.47 and 1 at 1.50 Å). B2 and B3 have 3 O at 1.35 to 1.40 Å. O1 and O2 have 2 B at 1.35 to 1.50 Å (123 to 125° apart) and 1 Cs at 2.99 to 3.17 Å. O3 and O5 have 1 B at 1.37 to 1.47 Å, 1 Ge at 1.75 to 1.78 Å (B–O–Ge 121 to 125°) and 2 Cs at 3.10 to 3.40 Å. O4 has 1 B at 1.47 Å, 1 Ge at 1.74 Å (B–O–Ge 121°) and 1 Cs at 3.33 Å. O6 has 2 B at 1.39 and 1.40 Å (118° apart) and 2 Cs at 3.27 and 3.58 Å. O7 has 1 B at 1.37 Å, 1 Ge at 1.78 Å (B–O–Ge 136°) and 3 Cs (1 at 3.28, 1 at 3.82 and 1 at 3.87 Å). The shortest Cs–B distance is 3.40 Å.", "Formation energy: −2.388 eV per atom, from bcc Cs (space group Im-3m), Ge (space group Fd-3m), α-rhombohedral B (space group R-3m) and O₂ molecules.", "Magnetism: no moments survive from a start with parallel spins.", "Band gap (LAK): 5.34 eV, direct, at Γ."]}, "run_times": {"this_calculation": ["The learned potential PET-MAD, first guess at the structure, which DFT may not use (48 atoms): 22 s on 4 vCPUs (AMD EPYC).", "VASP, LAK single point (48 atoms, 12 k-points, spin-polarised, light settings): 25 min on 4 vCPUs (AMD EPYC).", "VASP, LAK single point (48 atoms, 45 k-points): 10 min on 16 vCPUs (AMD EPYC).", "The learned potential PET-OMat, finite-difference Hessian to precondition DFT's relaxation (48 atoms): 19 s on 4 vCPUs (AMD EPYC).", "VASP, LAK relaxation (48 atoms, 12 k-points, 8 steps): 31 min on 16 vCPUs (AMD EPYC).", "VASP, LAK single point with band energies (48 atoms, 16 k-points, bands at 51 k-points): 37 min on 16 vCPUs (AMD EPYC).", "Together these used 23 vCPU-hours."]}}